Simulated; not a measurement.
{"defect": "Al in place of Ti", "place": "0.9 Å from the electrode's outer plane at interface 1", "stack": "amorphous HfO₂ between TiN(001) electrodes with 5.2 more O per nm²", "series": ["The electrode's outermost Ti site at interface 1, in a stack of amorphous HfO₂ between TiN(001) electrodes with 5.2 more O per nm², by what takes it", "Al in place of Ti, in a stack of amorphous HfO₂ between TiN(001) electrodes with 5.2 more O per nm², by its depth"], "model": "The clean cell has 301 atoms and an area of 116 Å², with sides of 10.8 and 10.8 Å. It repeats the electrode and the oxide with no vacuum, so it's a shorted capacitor with two interfaces, whose outer planes of metal are 20.0 Å apart. The electrode is 5 atomic planes of rock-salt TiN(001). It has r²SCAN's lattice. The oxide has 6 O atoms beyond its formula for each interface. So thin a glass lies partly in layers along the electrodes. In r²SCAN this glass's bands lie about 0.3 eV higher in its middle than near its faces, which a charged defect feels, and which the given edges average out. The learned potential PET-MAD melted the oxide and cooled it over 19 ps to its bulk's density, with springs that kept the electrode whole and the layers from mixing. r²SCAN took the lowest of 3 such stacks, tried 14 local disturbances on it (none of the last round lowered it by over 0.06 eV), and relaxed its atoms and period. It is one model, and a real interface has many structures. A barrier comes from a straight line through the oxide's inner potentials, extended towards the metal, though in a glass they can bend. ", "method": "Plane-wave PAW DFT, with waves that fade out about a cutoff of 510 eV and end at 561, a shifted 2×2×1 k-mesh and 0.2 eV of Gaussian smearing, extrapolated to none. The meta-GGA r²SCAN relaxed all the atoms. The screened hybrid HSE06, the meta-GGA LAK and the GGA PBEsol are single points on its structures. Each functional's last run had a search for lower electronic states, and a free spin unless a note says otherwise. A hybrid gives the oxide the widest gap of these, and is the least suited to the metal. The learned potential PET-MAD relaxed 25 starts at this site. r²SCAN relaxed 3 of the resulting forms. Before r²SCAN's lowest form was chosen, another learned potential relaxed 64 distortions of the best so far, and r²SCAN relaxed 1 of the new forms that it gave. The lattice is the clean stack's. Every formation energy includes r²SCAN's step to a 4×4×1 mesh, which is +0.04 eV. The oxide's band edges are its bulk's in the same functional, lined up by the potential at its inner atoms. A glass's lie in the tails of its bands. The cell is neutral, so any charge on the defect comes from the electrodes, whose Fermi level sets it. Every value is for this cell's 8.6 × 10¹³ defects per cm², with no correction to a lone defect. Inside the oxide that density favours smaller charges, lowers a positive defect's levels and raises a negative one's. No value has vibrations or temperature.", "known_errors": "Against 10 measured barriers for electrons, in stacks with stoichiometric interfaces, HSE06 was 1.34 eV off on average (42% of their size), mostly too low. That failed our check, as it did no better between like cases than predicting no change. Against 8 measured barriers for electrons, in stacks with oxidised interfaces, HSE06 was 0.80 eV off on average (25% of their size), mostly too low. That failed our check, as it did no better between like cases than predicting no change. A defect's shift of the barrier had the measured sign in 9 of 9 cases in HSE06, as a median over sites, though 7 of those medians were under 0.1 eV. No formation energy or size of a shift was checked. Where this model's barriers differ from a real gate's, a defect inside the oxide can take another charge there, and its energy differs by about its charge times that. In r²SCAN, doubling the cell's area (at one k-point) lowered the formation energies of charged defects inside the oxide by 0.07 to 0.21 eV in HfO₂ (four cases, averaging 3.5% of their mean size) and by 0.4 to 0.5 eV in SiO₂ (three, 23%). It moved two in amorphous Al₂O₃ by −0.1 and +0.7 eV, the second of which had rebuilt the small cell's glass, and two at an interface by up to 0.06 eV. A harder search, from other random starts, agreed within 0.02 eV in 22 of 23 sampled cases, and lowered one O vacancy in a glass by 1.4 eV (23%). Both used only PET-MAD. Further starts from another learned potential lowered 5 of 50 cases by over 0.1 eV, by a median of 0.4 eV (19%) and up to 4.8, and the method says whether this case had those. No search annealed, so a lower form can still be missed, above all in a glass.", "notes": ["In r²SCAN Ti124 has left its site, in the electrode's outer plane at interface 1, for a place 2.7 Å away and 2.0 Å from the electrode's outer plane at interface 1. So the values are of the defect together with that rearrangement.", "In r²SCAN the bonding also changed over 5 Å from the defect (Hf211–O253), which is particular to this model, and the bands' shifts include that dipole.", "The barrier's shift is this form's, and not the defect's in general. In r²SCAN another form, in which no atom has left its site, is 1.40 eV higher, and at this cell's density shifts it by +0.09 eV instead of −0.28."], "conventions": "A formation energy exchanges atoms with fcc Al and hcp Ti. A solid element has its r²SCAN structure and no spin, and a hybrid's energy for a metal is a doubtful zero. Edges and peaks count from the Fermi level, and the near atoms' places from the defect, with z rising through the oxide from interface 1 to 2. The barrier runs from the Fermi level to the oxide's conduction edge. The bands' shift fades towards a far electrode because the two are shorted. The barrier's shift follows that of the bands back to the nearer interface, and a positive one raises the electrode's effective work function.", "the_site_in_the_clean_stack_in_r²SCAN": [{"atom": "Ti117", "bonds_angstrom": ["O 1.73", "N 2.14", "N 2.15", "N 2.17", "N 2.17", "N 2.42"], "bader_charge": 2.05}], "agreement_of_the_functionals": {"formation_energy": "the same sign in all, with a spread of 0.36 eV, or 43% of its mean size", "shift_of_the_barrier": "the same sign in all, with a spread of 0.13 eV, or 44% of its mean size"}, "relaxed_structure": {"r²SCAN": {"bonds_angstrom": {"Al302": {"O223": 1.77, "O132": 1.81, "N113": 1.86, "N112": 1.9}}, "new_bonds_between_host_atoms_angstrom": {"Ti124–O192": 2.1, "Ti124–O216": 1.92, "Ti124–O287": 1.98, "Hf176–O223": 2.16, "Hf176–O292": 2.18}, "broken_bonds_angstrom": {"N90–Ti124": 4.66, "N112–Ti124": 4.65, "N113–Ti124": 3.64, "N120–Ti124": 3.68, "Hf164–O192": 3.19, "Hf176–O216": 3.1, "Hf211–O253": 2.83}, "largest_move_of_a_host_atom_angstrom": {"within 5 Å": 2.67, "beyond": 0.44}, "near_atoms_angstrom": {"Al302": [0.0, 0.0, 0.0], "O223": [0.48, 1.13, 1.29], "O132": [-0.88, -1.0, 1.22], "N113": [-1.33, 0.79, -1.03], "N112": [1.36, -0.96, -0.91], "Hf176": [-0.38, 0.06, 2.96], "Ti95": [-1.16, 0.67, -2.99], "Ti118": [-1.55, 2.81, -0.86], "Ti94": [1.24, -0.9, -2.95], "N83": [0.86, 1.11, -3.1], "Ti125": [-3.29, 0.29, -0.9], "Ti116": [3.36, -0.42, -0.69], "Ti124": [-2.74, -1.78, 1.13], "O282": [-1.58, 2.9, 1.02], "N90": [-0.8, -1.36, -3.09], "N107": [0.4, 3.28, -1.06], "Ti123": [1.6, -2.97, -0.81]}}}, "other_minima_without_the_electronic_search": {"r²SCAN": [{"eV_higher": 1.16, "bonded_to": "two N and two O"}, {"eV_higher": 1.28, "bonded_to": "three O and one N"}, {"eV_higher": 1.4, "bonded_to": "four N and one O"}]}, "electrons": {"HSE06": {"bader_charges": {"Al302": 2.53, "O223": -1.5, "O132": -1.46, "N113": -1.81, "N112": -1.84}, "their_changes_from_the_clean_stack": {"O223": -0.35, "O132": -0.28, "N113": -0.1, "N112": -0.12}, "spin_on_the_near_atoms_muB": 0.0, "shift_of_the_oxide's_bands_eV_by_distance_from_that_interface": {"4 Å": -0.34, "7 Å": -0.26, "10 Å": -0.16, "13 Å": -0.1, "16 Å": -0.05}}, "LAK": {"bader_charges": {"Al302": 2.55, "O223": -1.51, "O132": -1.46, "N113": -1.82, "N112": -1.85}, "their_changes_from_the_clean_stack": {"O223": -0.36, "O132": -0.28, "N113": -0.11, "N112": -0.12}, "spin_on_the_near_atoms_muB": 0.0, "shift_of_the_oxide's_bands_eV_by_distance_from_that_interface": {"4 Å": -0.29, "7 Å": -0.21, "10 Å": -0.13, "13 Å": -0.08, "16 Å": -0.04}}, "r²SCAN": {"bader_charges": {"Al302": 2.54, "O223": -1.49, "O132": -1.44, "N113": -1.78, "N112": -1.81}, "their_changes_from_the_clean_stack": {"O223": -0.37, "O132": -0.29, "N113": -0.12, "N112": -0.14}, "spin_on_the_near_atoms_muB": 0.0, "shift_of_the_oxide's_bands_eV_by_distance_from_that_interface": {"4 Å": -0.28, "7 Å": -0.2, "10 Å": -0.13, "13 Å": -0.08, "16 Å": -0.04}}, "PBEsol": {"bader_charges": {"Al302": 2.48, "O223": -1.43, "O132": -1.39, "N113": -1.7, "N112": -1.73}, "their_changes_from_the_clean_stack": {"O223": -0.37, "O132": -0.29, "N113": -0.13, "N112": -0.15}, "spin_on_the_near_atoms_muB": 0.0, "shift_of_the_oxide's_bands_eV_by_distance_from_that_interface": {"4 Å": -0.23, "7 Å": -0.16, "10 Å": -0.1, "13 Å": -0.06, "16 Å": -0.03}}}, "run_times": ["search of the defect's forms with the learned potential PET-MAD (301 atoms): 353 s on 16 vCPUs (AMD EPYC).", "relaxation with r²SCAN, 6 runs (301 atoms): 154 to 803 s each on 16 vCPUs (AMD EPYC, Intel Xeon).", "single point with r²SCAN, 4 runs (301 atoms): 286 to 1,307 s each on 32 vCPUs (AMD EPYC).", "relaxations with a learned potential, and not DFT (301 atoms): 33 s on one shared H100.", "single point with HSE06 (301 atoms): 254 s on one H200.", "single point with HSE06 (301 atoms): 271 s on one H100.", "single point with LAK, 2 runs (301 atoms): 704 to 1,486 s each on 32 vCPUs (AMD EPYC).", "single point with PBEsol, 2 runs (301 atoms): 631 to 1,110 s each on 32 vCPUs (AMD EPYC)."]}